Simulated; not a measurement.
{"formula": "BeV2O6", "space_group": "C2/c", "property": "orbital make-up of the electronic states", "method": {"name": "r²SCAN, with Löwdin's projections of the states", "program": "our DFT code", "known_error": "In our tests on 61 crystals, our DFT code and VASP agreed within 0.05 eV on a centre and 1 point on a share nine times in ten, but another choice of orbitals often changes a share by 10 to 60% of itself, and typically moves a centre by 0.1 eV, or by 0.3 for an early metal's d and 0.7 for a metal's p."}, "notes": ["Our DFT code projects the states on free atoms' orbitals, made orthogonal by Löwdin's method, and our own script averages over energy, so counts and shares are approximate.", "A shell's centre is the mean energy of the middle 80% of its filled states, over all its element's atoms, and its marks are the means around their 10% and 90% points. Its count includes its share of the bonds, so a formally empty shell has one too.", "What a shell has below the lowest energy that is counted, as in the 2s bands of N, O and F, is left out, so its count can be short.", "Energies are from the valence-band top, and states are counted down to −12 eV. A shell may have gaps between its marks, so its centre is a mean and needn't be a level. Weight in a distant band can pull a mark far out, and the centre too.", "The shares of the highest filled and the lowest empty state are means over any states that are degenerate with them. Those within 0.3 eV can differ, since a flatter band nearby can outweigh that state.", "The rest of the states lies in shells that aren't named, such as most elements' outer s, or in no orbital, as between the atoms. Most metals' empty p shells aren't projected on, so their neighbours' counts and shares take in part of that weight.", "The remaining notes are on the crystal's structure and ground state.", "In our tests on thirteen oxides of pentavalent V, the gap in r²SCAN was from 13% narrower than the measured one to 30% wider, and more often wider."], "values": {"filled_shells": {"V 3d": {"electrons_per_atom": 2.9, "centre_eV": -3.26, "lower_mark_eV": -4.4, "upper_mark_eV": -1.6}, "O 2p": {"electrons_per_atom": 4.8, "centre_eV": -2.25, "lower_mark_eV": -4.2, "upper_mark_eV": -0.5}}, "shares_within_0.3_eV_of_the_valence_band_top_percent": {"O 2p": 98, "V 3d": 1, "the rest": 1}, "shares_within_0.3_eV_of_the_conduction_band_bottom_percent": {"V 3d": 78, "O 2p": 18, "the rest": 4}, "shares_of_the_highest_filled_state_percent": {"O 2p": 98, "V 3d": 1, "the rest": 1}, "shares_of_the_lowest_empty_state_percent": {"V 3d": 79, "O 2p": 14, "the rest": 6}}, "structure": {"cell": {"a": 10.426, "b": 11.14, "c": 5.434, "beta": 120.9}, "sites": [["Be", "4e", 0, 0.2312, 0.25], ["V", "8f", 0.2376, 0.4142, 0.7234], ["O", "8f", 0.096, 0.1451, 0.1639], ["O", "8f", 0.1075, 0.3162, 0.5202], ["O", "8f", 0.2168, 0.4575, 1.0164]], "relaxed_in": "r²SCAN", "starting_structure": "a calculated one from the Alexandria database"}, "ground_state": {"method": "r²SCAN", "program": "our DFT code", "energy_above_hull_meV_per_atom": 6, "magnetic_order": "none"}, "run_times": {"this_property": ["Our DFT code, r²SCAN single point with density of states (18 atoms, 96 k-points, 768-point k-mesh for the density of states): 28 s on 16 vCPUs (AMD EPYC)."]}}